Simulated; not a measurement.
{"formula": "ScCoGa2", "space_group": "Cmcm", "property": "Bader charges", "method": {"name": "r²SCAN, with Bader's analysis of the density", "program": "our DFT code", "known_error": "In our tests on over 100 crystals, our DFT code's and VASP's mean charges of an element differed by 0.01 e in the median, and by about 0.3 e at most, in perchlorates, where our DFT code's match a calculation with all the electrons."}, "notes": ["A Bader charge is not an oxidation state: in a salt it's usually smaller, and in an alloy it also counts how the atoms share the space.", "Our own script averages the atoms' charges, and gives any maximum of the density on a bond between two like atoms of a non-metal or metalloid to those atoms.", "Electrons between the atoms, as in an electride, count as an atom's unless the density has a maximum there.", "The remaining notes are on the crystal's structure and ground state.", "r²SCAN puts the magnetic metals Cr, Fe and Co too low in energy beside many of their compounds, so one that has been made can seem unstable, most of all where that element is among its competing phases."], "values": {"mean_charges_e": {"Sc": 1.56, "Co": -0.9, "Ga": -0.33}, "mean_basin_volumes_Å3": {"Sc": 11.2, "Co": 15.7, "Ga": 17.1}}, "structure": {"cell": {"a": 3.986, "b": 9.435, "c": 6.49}, "sites": [["Sc", "4c", 0, 0.0714, 0.25], ["Co", "4c", 0, 0.7934, 0.25], ["Ga", "8f", 0, 0.3579, 0.0516]], "relaxed_in": "r²SCAN", "starting_structure": "a calculated one from the Open Quantum Materials Database"}, "ground_state": {"method": "r²SCAN", "program": "our DFT code", "energy_above_hull_meV_per_atom": 25, "magnetic_order": "none"}, "run_times": {"this_property": ["Our DFT code, r²SCAN single point with Bader charges (8 atoms, 800 k-points): 41 s on 4 vCPUs (AMD EPYC)."]}}